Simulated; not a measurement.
{"series": "Core levels after adsorption of BBr3 on the metals, nitrides and oxides that meet in selective deposition", "what_changes": "the surface", "about": "These values are gathered from the members' own records, and the series may have further members that aren't given here. A pair of members is compared in the methods that have both. The methods disagree on it if two put it in opposite orders, each by more than any stated margin, and it's otherwise too close to tell if one is within that margin. Signs are counted likewise. A percentage is null where the mean size is within the margin. Agreement between methods doesn't show that they're right.", "quantities": [{"quantity": "shift from free BBr3's B bonded to 3 Br, in eV", "methods_and_checks": ["Plane-wave PAW DFT in VASP 6.6.1, as the difference of total energies with and without a core hole, corrected on a surface for the hole's periodic images. Each functional takes the same structure, which r²SCAN+rVV10 in our DFT code relaxed, mostly from a learned potential's proposal. Each element's binding energies are tied to one measured line, so the functionals' agreement on their size shows little, and it's their changes between members that test them. The runs have a frozen core, and on our test molecules r²SCAN's 2p shifts of Al, Si, P and S were on average 6 to 7% larger than all-electron PySCF's, by up to 0.6 eV, and some metals' were off by as large a share or more. A small shift whose initial- and final-state parts nearly cancel can be off by a larger one. A member with unlike atoms of an element gives the sort that its note names. Unless the quantity names an element, that atom can be of another element from one member to the next, as the one that binds comes first. Outside metals each face has its own zero, its vacuum level, so a change of binding energy between faces includes that of their potentials, and spectra wouldn't show it as it stands. Members can differ in their site and coverage, and their own records have the known errors."], "members": [{"member": "bare Cu(111)", "note": "1s of B in BBr3, bonded to 3 Br, and to 3 Cu of the surface; counted from free BBr3's B bonded to 3 Br; its sort is unchecked against measurements", "r²SCAN": -3.15, "RPBE": -3.06, "PBEsol": -2.81}, {"member": "hydroxylated α-Al₂O₃(0001), with 15.3 bridging OH per nm²", "note": "1s of B in BBr3, bonded to 3 Br, and to O of the surface; counted from free BBr3's B bonded to 3 Br; its sort is unchecked against measurements", "r²SCAN": -2.33, "HSE06": -2.44, "PBEsol": -2.32}, {"member": "α-cristobalite SiO₂(101) with 4.9 single silanols per nm²", "note": "1s of B in BBr3, bonded to 3 Br, and to O of the surface; counted from free BBr3's B bonded to 3 Br; its own record has a doubt; its sort is unchecked against measurements", "r²SCAN": -0.83, "HSE06": -0.91, "PBEsol": -0.83}], "agreement": {"margin": 0.1, "all methods": {"on_each_member's_sign": {"agree": 3, "disagree": 0}, "on_each_pair's_order": {"agree": 3, "disagree": 0}}, "PBEsol against r²SCAN": {"on_each_member's_sign": {"agree": 3, "disagree": 0}, "on_each_pair's_order": {"agree": 3, "disagree": 0}, "mean_difference": 0.117, "mean_absolute_difference_as_percent_of_the_mean_size": 5.5, "mean_absolute_difference_in_changes_between_members_as_percent_of_their_mean_size": 14.7}, "HSE06 against r²SCAN": {"on_each_member's_sign": {"agree": 2, "disagree": 0}, "on_each_pair's_order": {"agree": 1, "disagree": 0}, "mean_difference": -0.095, "mean_absolute_difference_as_percent_of_the_mean_size": 6.0, "mean_absolute_difference_in_changes_between_members_as_percent_of_their_mean_size": 2.0}}}, {"quantity": "shift from free BBr3's Br bonded to B, in eV", "methods_and_checks": ["Plane-wave PAW DFT in VASP 6.6.1, as the difference of total energies with and without a core hole, corrected on a surface for the hole's periodic images. Each functional takes the same structure, which r²SCAN+rVV10 in our DFT code relaxed, mostly from a learned potential's proposal. Each element's binding energies are tied to one measured line, so the functionals' agreement on their size shows little, and it's their changes between members that test them. The runs have a frozen core, and on our test molecules r²SCAN's 2p shifts of Al, Si, P and S were on average 6 to 7% larger than all-electron PySCF's, by up to 0.6 eV, and some metals' were off by as large a share or more. A small shift whose initial- and final-state parts nearly cancel can be off by a larger one. A member with unlike atoms of an element gives the sort that its note names. Unless the quantity names an element, that atom can be of another element from one member to the next, as the one that binds comes first. Outside metals each face has its own zero, its vacuum level, so a change of binding energy between faces includes that of their potentials, and spectra wouldn't show it as it stands. Members can differ in their site and coverage, and their own records have the known errors."], "members": [{"member": "bare Cu(111)", "note": "3d5/2 of Br in BBr3, bonded to B, and to Cu of the surface; counted from free BBr3's Br bonded to B; its sort is unchecked against measurements", "r²SCAN": -2.52, "RPBE": -2.61, "PBEsol": -2.41}, {"member": "hydroxylated α-Al₂O₃(0001), with 15.3 bridging OH per nm²", "note": "3d5/2 of Br in BBr3, bonded to B; counted from free BBr3's Br bonded to B; its sort is unchecked against measurements", "r²SCAN": -3.18, "HSE06": -3.21, "PBEsol": -3.1}, {"member": "α-cristobalite SiO₂(101) with 4.9 single silanols per nm²", "note": "3d5/2 of Br in BBr3, bonded to B; counted from free BBr3's Br bonded to B; its own record has a doubt; its sort is unchecked against measurements", "r²SCAN": -1.68, "HSE06": -1.69, "PBEsol": -1.65}], "agreement": {"margin": 0.1, "all methods": {"on_each_member's_sign": {"agree": 3, "disagree": 0}, "on_each_pair's_order": {"agree": 3, "disagree": 0}}, "PBEsol against r²SCAN": {"on_each_member's_sign": {"agree": 3, "disagree": 0}, "on_each_pair's_order": {"agree": 3, "disagree": 0}, "mean_difference": 0.0733, "mean_absolute_difference_as_percent_of_the_mean_size": 3.0, "mean_absolute_difference_in_changes_between_members_as_percent_of_their_mean_size": 5.3}, "HSE06 against r²SCAN": {"on_each_member's_sign": {"agree": 2, "disagree": 0}, "on_each_pair's_order": {"agree": 1, "disagree": 0}, "mean_difference": -0.02, "mean_absolute_difference_as_percent_of_the_mean_size": 0.8, "mean_absolute_difference_in_changes_between_members_as_percent_of_their_mean_size": 1.3}}}, {"quantity": "shift from the substrate's own line, of a surface atom that the species has changed, in eV", "methods_and_checks": ["Plane-wave PAW DFT in VASP 6.6.1, as the difference of total energies with and without a core hole, corrected on a surface for the hole's periodic images. Each functional takes the same structure, which r²SCAN+rVV10 in our DFT code relaxed, mostly from a learned potential's proposal. Each element's binding energies are tied to one measured line, so the functionals' agreement on their size shows little, and it's their changes between members that test them. The runs have a frozen core, and on our test molecules r²SCAN's 2p shifts of Al, Si, P and S were on average 6 to 7% larger than all-electron PySCF's, by up to 0.6 eV, and some metals' were off by as large a share or more. A small shift whose initial- and final-state parts nearly cancel can be off by a larger one. A member with unlike atoms of an element gives the sort that its note names. Unless the quantity names an element, that atom can be of another element from one member to the next, as the one that binds comes first. Outside metals each face has its own zero, its vacuum level, so a change of binding energy between faces includes that of their potentials, and spectra wouldn't show it as it stands. Members can differ in their site and coverage, and their own records have the known errors."], "members": [{"member": "bare Cu(111)", "note": "2p3/2 of surface Cu bonded to 9 Cu, and to B and Br of the species; its sort is unchecked against measurements", "r²SCAN": 0.09, "RPBE": 0.08, "PBEsol": 0.09}, {"member": "hydroxylated α-Al₂O₃(0001), with 15.3 bridging OH per nm²", "note": "1s of surface O bonded to H and Al, and to B of the species; its sort is unchecked against measurements", "r²SCAN": 2.66, "HSE06": 2.67, "PBEsol": 2.51}, {"member": "α-cristobalite SiO₂(101) with 4.9 single silanols per nm²", "note": "1s of surface O bonded to H and Si, and to B of the species; its own record has a doubt; its sort is unchecked against measurements", "r²SCAN": 2.19, "HSE06": 2.22, "PBEsol": 2.11}], "agreement": {"margin": 0.1, "all methods": {"on_each_member's_sign": {"agree": 2, "disagree": 0, "too_close_to_tell": 1}, "on_each_pair's_order": {"agree": 3, "disagree": 0}}, "PBEsol against r²SCAN": {"on_each_member's_sign": {"agree": 2, "disagree": 0, "too_close_to_tell": 1}, "on_each_pair's_order": {"agree": 3, "disagree": 0}, "mean_difference": -0.0767, "mean_absolute_difference_as_percent_of_the_mean_size": 4.7, "mean_absolute_difference_in_changes_between_members_as_percent_of_their_mean_size": 5.8}, "HSE06 against r²SCAN": {"on_each_member's_sign": {"agree": 2, "disagree": 0}, "on_each_pair's_order": {"agree": 1, "disagree": 0}, "mean_difference": 0.02, "mean_absolute_difference_as_percent_of_the_mean_size": 0.8, "mean_absolute_difference_in_changes_between_members_as_percent_of_their_mean_size": 4.3}}}, {"quantity": "B 1s binding energy from the clean face's vacuum level, in eV", "methods_and_checks": ["Plane-wave PAW DFT in VASP 6.6.1, as the difference of total energies with and without a core hole, corrected on a surface for the hole's periodic images. Each functional takes the same structure, which r²SCAN+rVV10 in our DFT code relaxed, mostly from a learned potential's proposal. Each element's binding energies are tied to one measured line, so the functionals' agreement on their size shows little, and it's their changes between members that test them. The runs have a frozen core, and on our test molecules r²SCAN's 2p shifts of Al, Si, P and S were on average 6 to 7% larger than all-electron PySCF's, by up to 0.6 eV, and some metals' were off by as large a share or more. A small shift whose initial- and final-state parts nearly cancel can be off by a larger one. A member with unlike atoms of an element gives the sort that its note names. Unless the quantity names an element, that atom can be of another element from one member to the next, as the one that binds comes first. Outside metals each face has its own zero, its vacuum level, so a change of binding energy between faces includes that of their potentials, and spectra wouldn't show it as it stands. Members can differ in their site and coverage, and their own records have the known errors."], "members": [{"member": "hydroxylated α-Al₂O₃(0001), with 15.3 bridging OH per nm²", "note": "1s of B in BBr3, bonded to 3 Br, and to O of the surface; its sort is unchecked against measurements", "r²SCAN": 196.95, "HSE06": 196.86, "PBEsol": 197.01}, {"member": "α-cristobalite SiO₂(101) with 4.9 single silanols per nm²", "note": "1s of B in BBr3, bonded to 3 Br, and to O of the surface; its own record has a doubt; its sort is unchecked against measurements", "r²SCAN": 198.45, "HSE06": 198.39, "PBEsol": 198.49}], "agreement": {"margin": 0.1, "all methods": {"on_each_member's_sign": {"agree": 2, "disagree": 0}, "on_each_pair's_order": {"agree": 1, "disagree": 0}}, "HSE06 against r²SCAN": {"on_each_member's_sign": {"agree": 2, "disagree": 0}, "on_each_pair's_order": {"agree": 1, "disagree": 0}, "mean_difference": -0.075, "mean_absolute_difference_as_percent_of_the_mean_size": 0.0, "mean_absolute_difference_in_changes_between_members_as_percent_of_their_mean_size": 2.0}, "PBEsol against r²SCAN": {"on_each_member's_sign": {"agree": 2, "disagree": 0}, "on_each_pair's_order": {"agree": 1, "disagree": 0}, "mean_difference": 0.05, "mean_absolute_difference_as_percent_of_the_mean_size": 0.0, "mean_absolute_difference_in_changes_between_members_as_percent_of_their_mean_size": 1.3}}}, {"quantity": "Br 3d5/2 binding energy from the clean face's vacuum level, in eV", "methods_and_checks": ["Plane-wave PAW DFT in VASP 6.6.1, as the difference of total energies with and without a core hole, corrected on a surface for the hole's periodic images. Each functional takes the same structure, which r²SCAN+rVV10 in our DFT code relaxed, mostly from a learned potential's proposal. Each element's binding energies are tied to one measured line, so the functionals' agreement on their size shows little, and it's their changes between members that test them. The runs have a frozen core, and on our test molecules r²SCAN's 2p shifts of Al, Si, P and S were on average 6 to 7% larger than all-electron PySCF's, by up to 0.6 eV, and some metals' were off by as large a share or more. A small shift whose initial- and final-state parts nearly cancel can be off by a larger one. A member with unlike atoms of an element gives the sort that its note names. Unless the quantity names an element, that atom can be of another element from one member to the next, as the one that binds comes first. Outside metals each face has its own zero, its vacuum level, so a change of binding energy between faces includes that of their potentials, and spectra wouldn't show it as it stands. Members can differ in their site and coverage, and their own records have the known errors."], "members": [{"member": "hydroxylated α-Al₂O₃(0001), with 15.3 bridging OH per nm²", "note": "3d5/2 of Br in BBr3, bonded to B; its sort is unchecked against measurements", "r²SCAN": 73.54, "HSE06": 73.51, "PBEsol": 73.6}, {"member": "α-cristobalite SiO₂(101) with 4.9 single silanols per nm²", "note": "3d5/2 of Br in BBr3, bonded to B; its own record has a doubt; its sort is unchecked against measurements", "r²SCAN": 75.03, "HSE06": 75.04, "PBEsol": 75.05}], "agreement": {"margin": 0.1, "all methods": {"on_each_member's_sign": {"agree": 2, "disagree": 0}, "on_each_pair's_order": {"agree": 1, "disagree": 0}}, "HSE06 against r²SCAN": {"on_each_member's_sign": {"agree": 2, "disagree": 0}, "on_each_pair's_order": {"agree": 1, "disagree": 0}, "mean_difference": -0.01, "mean_absolute_difference_as_percent_of_the_mean_size": 0.0, "mean_absolute_difference_in_changes_between_members_as_percent_of_their_mean_size": 2.7}, "PBEsol against r²SCAN": {"on_each_member's_sign": {"agree": 2, "disagree": 0}, "on_each_pair's_order": {"agree": 1, "disagree": 0}, "mean_difference": 0.04, "mean_absolute_difference_as_percent_of_the_mean_size": 0.1, "mean_absolute_difference_in_changes_between_members_as_percent_of_their_mean_size": 2.7}}}]}